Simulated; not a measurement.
{"formula": "CsHoSiS4", "space_group": "P2_12_12_1", "property": "Raman spectrum", "method": {"name": "harmonic modes at Γ, from force constants by displacements in r²SCAN+rVV10, and Born charges and Raman tensors by perturbation theory in r²SCAN, with Placzek's formula for a powder's areas at 532 nm and 300 K, off resonance", "program": "Our DFT code, with our own scripts for the modes, their symmetries and their areas", "known_error": "In our tests on 40 insulators, half of 110 measured Raman lines were met within 1.4%, and nine in ten within 7%; the line of largest area was the one that is measured strongest in 8 of 10 crystals (whose spectra we took from memory), and no efficiency was set against a measured one."}, "notes": ["Strongest means of largest area. Widths aren't calculated, and a narrow line may stand taller.", "Only a few kinds of bond are examined in naming a mode's motion, so it may also stretch others.", "Our tests of these vibrations against measurement had no crystal with a partly filled 4f shell in the core.", "The remaining notes are on the crystal's structure and ground state.", "Ho is calculated as trivalent, with its 4f electrons held in the core, so their moment and levels are left out. Its PAW file is pslibrary's, regenerated with an added f projector that was set by agreement with VASP.", "The gap in r²SCAN+rVV10 is usually too narrow, but the 4f levels that are left out, above all Pr's and Tb's, can really lie inside a wide gap, and make the real one narrower still."], "caution": "Some of these results are doubtful; see the notes after them.", "structure": {"cell": {"a": 6.283, "b": 6.644, "c": 17.547}, "sites": [["Cs", "4a", -0.0002, 0.0101, 0.0311], ["Ho", "4a", 0.2076, 0.5183, 0.7281], ["Si", "4a", 0.2099, 0.0202, 0.3328], ["S", "4a", 0.0564, 0.5154, 0.0952], ["S", "4a", 0.0648, 0.7469, 0.8533], ["S", "4a", 0.1029, 0.246, 0.8443], ["S", "4a", 0.1072, 0.0756, 0.2198]], "relaxed_in": "r²SCAN+rVV10", "starting_structure": "a measured one from the Crystallography Open Database"}, "values": {"lines_allowed_by_symmetry": 81, "strongest_line_cm-1": 408, "strongest_line_percent_of_area": 39, "strongest_line_efficiency_1e-9_per_cm_per_sr": 340, "total_efficiency_1e-9_per_cm_per_sr": 870, "lines": [{"frequency_cm-1": 19, "symmetry": "B1", "area_percent_of_strongest": null, "kinetic_energy_and_motion": "Ho 52%, S 38%"}, {"frequency_cm-1": 25, "symmetry": "A", "area_percent_of_strongest": null, "kinetic_energy_and_motion": "Ho 48%, S 32%"}, {"frequency_cm-1": 31, "symmetry": "A", "area_percent_of_strongest": null, "kinetic_energy_and_motion": "Cs 99%"}, {"frequency_cm-1": 37, "symmetry": "B3", "area_percent_of_strongest": null, "kinetic_energy_and_motion": "Cs 69%, Ho 18%"}, {"frequency_cm-1": 40, "symmetry": "B2", "area_percent_of_strongest": null, "kinetic_energy_and_motion": "Cs 99%"}, {"frequency_cm-1": 41, "symmetry": "B1", "area_percent_of_strongest": null, "kinetic_energy_and_motion": "Cs 98%"}, {"frequency_cm-1": 43, "symmetry": "B1", "area_percent_of_strongest": null, "kinetic_energy_and_motion": "Cs 91%"}, {"frequency_cm-1": 50, "symmetry": "B3", "area_percent_of_strongest": null, "kinetic_energy_and_motion": "Ho 52%, S 30%"}, {"frequency_cm-1": 54, "symmetry": "B2", "area_percent_of_strongest": "<1", "kinetic_energy_and_motion": "Cs 63%, Ho 25%"}, {"frequency_cm-1": 55, "symmetry": "B3", "area_percent_of_strongest": 1, "kinetic_energy_and_motion": "Cs 82%"}, {"frequency_cm-1": 58, "symmetry": "A", "area_percent_of_strongest": "<1", "kinetic_energy_and_motion": "Cs 80%"}, {"frequency_cm-1": 66, "symmetry": "A", "area_percent_of_strongest": 4, "kinetic_energy_and_motion": "Cs 93%"}, {"frequency_cm-1": 70, "symmetry": "B3", "area_percent_of_strongest": "<1", "kinetic_energy_and_motion": "Cs 94%"}, {"frequency_cm-1": 81, "symmetry": "B2", "area_percent_of_strongest": "<1", "kinetic_energy_and_motion": "Ho 53%, Cs 34%"}, {"frequency_cm-1": 82, "symmetry": "A", "area_percent_of_strongest": "<1", "kinetic_energy_and_motion": "Ho 85%"}, {"frequency_cm-1": 84, "symmetry": "B2", "area_percent_of_strongest": "<1", "kinetic_energy_and_motion": "Cs 59%, Ho 37%"}, {"frequency_cm-1": 85, "symmetry": "B1", "area_percent_of_strongest": 1, "kinetic_energy_and_motion": "Ho 53%, Cs 36%"}, {"frequency_cm-1": 86, "symmetry": "B3", "area_percent_of_strongest": 1, "kinetic_energy_and_motion": "Ho 87%"}, {"frequency_cm-1": 87, "symmetry": "B1", "area_percent_of_strongest": 1, "kinetic_energy_and_motion": "Ho 58%, Cs 33%"}, {"frequency_cm-1": 89, "symmetry": "A", "area_percent_of_strongest": 1, "kinetic_energy_and_motion": "Ho 75%, S 18%"}, {"frequency_cm-1": 89, "symmetry": "B2", "area_percent_of_strongest": 2, "kinetic_energy_and_motion": "Ho 71%, S 17%"}, {"frequency_cm-1": 103, "symmetry": "B2", "area_percent_of_strongest": "<1", "kinetic_energy_and_motion": "S 68%, Ho 24%; stretches Ho–S"}, {"frequency_cm-1": 104, "symmetry": "A", "area_percent_of_strongest": 6, "kinetic_energy_and_motion": "S 66%, Ho 23%; stretches Ho–S"}, {"frequency_cm-1": 128, "symmetry": "B3", "area_percent_of_strongest": "<1", "kinetic_energy_and_motion": "S 68%, Si 22%; shifts SiS₄ groups"}, {"frequency_cm-1": 128, "symmetry": "B1", "area_percent_of_strongest": "<1", "kinetic_energy_and_motion": "S 68%, Si 22%; shifts SiS₄ groups"}, {"frequency_cm-1": 137, "symmetry": "B2", "area_percent_of_strongest": 2, "kinetic_energy_and_motion": "S 80%"}, {"frequency_cm-1": 137, "symmetry": "A", "area_percent_of_strongest": 4, "kinetic_energy_and_motion": "S 80%"}, {"frequency_cm-1": 145, "symmetry": "A", "area_percent_of_strongest": 7, "kinetic_energy_and_motion": "S 77%, Ho 16%; stretches Ho–S"}, {"frequency_cm-1": 146, "symmetry": "B2", "area_percent_of_strongest": "<1", "kinetic_energy_and_motion": "S 77%, Ho 16%; stretches Ho–S"}, {"frequency_cm-1": 148, "symmetry": "B1", "area_percent_of_strongest": "<1", "kinetic_energy_and_motion": "S 44%, Ho 39%, Si 17%"}, {"frequency_cm-1": 150, "symmetry": "B3", "area_percent_of_strongest": "<1", "kinetic_energy_and_motion": "S 55%, Ho 35%; stretches Ho–S"}, {"frequency_cm-1": 152, "symmetry": "B3", "area_percent_of_strongest": 4, "kinetic_energy_and_motion": "S 97%; turns SiS₄ groups"}, {"frequency_cm-1": 153, "symmetry": "B1", "area_percent_of_strongest": "<1", "kinetic_energy_and_motion": "S 97%; turns SiS₄ groups"}, {"frequency_cm-1": 154, "symmetry": "B1", "area_percent_of_strongest": "<1", "kinetic_energy_and_motion": "S 72%, Ho 19%; stretches Ho–S"}, {"frequency_cm-1": 159, "symmetry": "B3", "area_percent_of_strongest": 2, "kinetic_energy_and_motion": "S 75%; turns SiS₄ groups"}, {"frequency_cm-1": 159, "symmetry": "B2", "area_percent_of_strongest": 2, "kinetic_energy_and_motion": "S 73%, Si 22%"}, {"frequency_cm-1": 159, "symmetry": "A", "area_percent_of_strongest": 17, "kinetic_energy_and_motion": "S 72%, Si 23%"}, {"frequency_cm-1": 168, "symmetry": "B1", "area_percent_of_strongest": "<1", "kinetic_energy_and_motion": "S 64%, Ho 23%; stretches Ho–S"}, {"frequency_cm-1": 173, "symmetry": "B3", "area_percent_of_strongest": "<1", "kinetic_energy_and_motion": "S 51%, Ho 27%, Si 22%"}, {"frequency_cm-1": 178, "symmetry": "B2", "area_percent_of_strongest": "<1", "kinetic_energy_and_motion": "S 74%; stretches Ho–S"}, {"frequency_cm-1": 178, "symmetry": "A", "area_percent_of_strongest": 2, "kinetic_energy_and_motion": "S 74%; stretches Ho–S"}, {"frequency_cm-1": 189, "symmetry": "A", "area_percent_of_strongest": 5, "kinetic_energy_and_motion": "S 89%; stretches Ho–S"}, {"frequency_cm-1": 189, "symmetry": "B2", "area_percent_of_strongest": "<1", "kinetic_energy_and_motion": "S 89%; stretches Ho–S"}, {"frequency_cm-1": 194, "symmetry": "B3", "area_percent_of_strongest": "<1", "kinetic_energy_and_motion": "S 99%; turns SiS₄ groups"}, {"frequency_cm-1": 195, "symmetry": "B1", "area_percent_of_strongest": "<1", "kinetic_energy_and_motion": "S 99%; turns SiS₄ groups"}, {"frequency_cm-1": 207, "symmetry": "A", "area_percent_of_strongest": 2, "kinetic_energy_and_motion": "S 93%; bends SiS₄ groups"}, {"frequency_cm-1": 208, "symmetry": "B2", "area_percent_of_strongest": 3, "kinetic_energy_and_motion": "S 93%; bends SiS₄ groups"}, {"frequency_cm-1": 226, "symmetry": "B1", "area_percent_of_strongest": 2, "kinetic_energy_and_motion": "S 97%; bends SiS₄ groups"}, {"frequency_cm-1": 226, "symmetry": "B3", "area_percent_of_strongest": 10, "kinetic_energy_and_motion": "S 96%; bends SiS₄ groups"}, {"frequency_cm-1": 229, "symmetry": "A", "area_percent_of_strongest": "<1", "kinetic_energy_and_motion": "S 90%; bends SiS₄ groups"}, {"frequency_cm-1": 229, "symmetry": "B2", "area_percent_of_strongest": 1, "kinetic_energy_and_motion": "S 90%; bends SiS₄ groups"}, {"frequency_cm-1": 242, "symmetry": "B3", "area_percent_of_strongest": "<1", "kinetic_energy_and_motion": "S 90%; bends SiS₄ groups"}, {"frequency_cm-1": 242, "symmetry": "B1", "area_percent_of_strongest": 2, "kinetic_energy_and_motion": "S 89%; bends SiS₄ groups"}, {"frequency_cm-1": 254, "symmetry": "A", "area_percent_of_strongest": 33, "kinetic_energy_and_motion": "S 94%; bends SiS₄ groups"}, {"frequency_cm-1": 254, "symmetry": "B2", "area_percent_of_strongest": "<1", "kinetic_energy_and_motion": "S 94%; bends SiS₄ groups"}, {"frequency_cm-1": 264, "symmetry": "B1", "area_percent_of_strongest": "<1", "kinetic_energy_and_motion": "S 90%; bends SiS₄ groups"}, {"frequency_cm-1": 268, "symmetry": "B3", "area_percent_of_strongest": "<1", "kinetic_energy_and_motion": "S 91%; bends SiS₄ groups"}, {"frequency_cm-1": 278, "symmetry": "A", "area_percent_of_strongest": 4, "kinetic_energy_and_motion": "S 91%; bends SiS₄ groups"}, {"frequency_cm-1": 278, "symmetry": "B2", "area_percent_of_strongest": 4, "kinetic_energy_and_motion": "S 91%; bends SiS₄ groups"}, {"frequency_cm-1": 281, "symmetry": "B1", "area_percent_of_strongest": "<1", "kinetic_energy_and_motion": "S 91%; bends SiS₄ groups"}, {"frequency_cm-1": 281, "symmetry": "B3", "area_percent_of_strongest": 1, "kinetic_energy_and_motion": "S 91%; bends SiS₄ groups"}, {"frequency_cm-1": 294, "symmetry": "A", "area_percent_of_strongest": 12, "kinetic_energy_and_motion": "S 90%; bends SiS₄ groups"}, {"frequency_cm-1": 295, "symmetry": "B2", "area_percent_of_strongest": "<1", "kinetic_energy_and_motion": "S 90%; bends SiS₄ groups"}, {"frequency_cm-1": 299, "symmetry": "B1", "area_percent_of_strongest": "<1", "kinetic_energy_and_motion": "S 89%; bends SiS₄ groups"}, {"frequency_cm-1": 302, "symmetry": "B3", "area_percent_of_strongest": "<1", "kinetic_energy_and_motion": "S 89%; bends SiS₄ groups"}, {"frequency_cm-1": 408, "symmetry": "A", "area_percent_of_strongest": 100, "kinetic_energy_and_motion": "S 100%; stretches Si–S symmetrically"}, {"frequency_cm-1": 408, "symmetry": "B2", "area_percent_of_strongest": "<1", "kinetic_energy_and_motion": "S 100%; stretches Si–S symmetrically"}, {"frequency_cm-1": 411, "symmetry": "B1", "area_percent_of_strongest": "<1", "kinetic_energy_and_motion": "S 100%; stretches Si–S symmetrically"}, {"frequency_cm-1": 411, "symmetry": "B3", "area_percent_of_strongest": "<1", "kinetic_energy_and_motion": "S 100%; stretches Si–S symmetrically"}, {"frequency_cm-1": 501, "symmetry": "A", "area_percent_of_strongest": "<1", "kinetic_energy_and_motion": "Si 61%, S 39%; stretches Si–S antisymmetrically"}, {"frequency_cm-1": 501, "symmetry": "B2", "area_percent_of_strongest": "<1", "kinetic_energy_and_motion": "Si 61%, S 39%; stretches Si–S antisymmetrically"}, {"frequency_cm-1": 504, "symmetry": "B1", "area_percent_of_strongest": "<1", "kinetic_energy_and_motion": "Si 61%, S 39%; stretches Si–S antisymmetrically"}, {"frequency_cm-1": 505, "symmetry": "B3", "area_percent_of_strongest": "<1", "kinetic_energy_and_motion": "Si 61%, S 39%; stretches Si–S antisymmetrically"}, {"frequency_cm-1": 539, "symmetry": "A", "area_percent_of_strongest": 1, "kinetic_energy_and_motion": "Si 63%, S 37%; stretches Si–S antisymmetrically"}, {"frequency_cm-1": 540, "symmetry": "B2", "area_percent_of_strongest": "<1", "kinetic_energy_and_motion": "Si 63%, S 37%; stretches Si–S antisymmetrically"}, {"frequency_cm-1": 547, "symmetry": "B1", "area_percent_of_strongest": "<1", "kinetic_energy_and_motion": "Si 62%, S 38%; stretches Si–S antisymmetrically"}, {"frequency_cm-1": 550, "symmetry": "B3", "area_percent_of_strongest": "<1", "kinetic_energy_and_motion": "Si 63%, S 36%; stretches Si–S antisymmetrically"}, {"frequency_cm-1": 564, "symmetry": "A", "area_percent_of_strongest": 6, "kinetic_energy_and_motion": "Si 66%, S 34%; stretches Si–S antisymmetrically"}, {"frequency_cm-1": 565, "symmetry": "B1", "area_percent_of_strongest": "<1", "kinetic_energy_and_motion": "Si 66%, S 34%; stretches Si–S antisymmetrically"}, {"frequency_cm-1": 569, "symmetry": "B2", "area_percent_of_strongest": "<1", "kinetic_energy_and_motion": "Si 66%, S 34%; stretches Si–S antisymmetrically"}, {"frequency_cm-1": 572, "symmetry": "B3", "area_percent_of_strongest": "<1", "kinetic_energy_and_motion": "Si 63%, S 37%; stretches Si–S antisymmetrically"}], "optical_modes_by_where_symmetry_allows_them": {"Raman": "21A", "Raman and infrared": "20B1 + 20B2 + 20B3"}, "mean_electronic_permittivity": 4.33}, "ground_state": {"method": "r²SCAN+rVV10", "program": "our DFT code", "energy_above_hull_meV_per_atom": 0, "magnetic_order_without_4f_moments": "none"}, "notes_on_the_results": {"notes": ["Its lines under 50 cm⁻¹ aren't counted among the strongest, in the shares or in the efficiencies. They lie close to the laser's own line, and their areas go nearly as the inverse square of an unsure frequency. As calculated, and in percent of the strongest line above 50 cm⁻¹, those areas are under 1 at 19, under 1 at 25, 2 at 31, under 1 at 37, 2 at 40, under 1 at 41, under 1 at 43 and under 1 at 50 cm⁻¹.", "In the vibration at 408 cm⁻¹, with the largest move of an atom taken as 0.1 Å, the first-order changes of length include +0.09 to +0.11 Å for Si–S (2.10 to 2.13 Å long, and changing most at 2.13), −0.05 to +0.02 Å for Ho–S (2.74 to 2.94 Å long, and changing most at 2.80) and −0.10 to +0.03 Å for Cs–S (3.41 to 3.81 Å long, and changing most at 3.41).", "For the three strongest lines above 50 cm⁻¹, the sites with at least 15% of the kinetic energy are: S3 (27%), S4 (26%), S1 (24%) and S2 (23%) in the A line at 408 cm⁻¹; S4 (32%), S1 (26%), S2 (20%) and S3 (16%) in the A line at 254 cm⁻¹; S4 (25%), Si (23%), S3 (18%) and S2 (16%) in the A line at 159 cm⁻¹. An element's sites are numbered in the structure's order.", "The lowest frequency is too near zero to tell whether the crystal would distort, since for such a vibration a real one under 20 cm⁻¹ can't be told from an imaginary one.", "Polar modes are given at their transverse frequencies, with only the Raman area that is scattered within about 15 cm⁻¹ of those. Their longitudinal and oblique waves scatter at other frequencies, up to 589 cm⁻¹, and are left out of the lines, the total and the shares.", "A separate calculation of its harmonic spectrum, by frozen waves, found no imaginary mode at its own wavevectors.", "The remaining notes are on the crystal's structure and ground state.", "An estimate puts this formula's other structure higher. It rests on a stored DFT result in our DFT code's r²SCAN, shifted by a fit to the scale of our DFT code's r²SCAN+rVV10. Only the shift depends on a structure that a learned potential relaxed."]}, "run_times": {"this_property": ["Our DFT code, r²SCAN+rVV10 finite-difference Γ-point phonons with their ground state (28 atoms, 12 k-points): 32 min on 16 vCPUs (AMD EPYC).", "Our DFT code, r²SCAN DFPT permittivity and Born charges with their ground state (28 atoms, 12 k-points, 72-point k-mesh for the field's response in a reduced basis): 4.2 min on 16 vCPUs (AMD EPYC).", "Our DFT code, r²SCAN DFPT Raman tensors and χ⁽²⁾ with their ground state (28 atoms, 9 k-points, 72-point k-mesh for the field's response in a reduced basis): 21 min on 16 vCPUs (AMD EPYC).", "Together these used 15 vCPU-hours."]}}